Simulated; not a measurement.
{"fragment": "MoCl4", "formula": "MoCl4", "covered_by": "Al*, 16 in the cell, or 14.3 a nm²", "face": "Mo(110)", "about": "Part of a network of reactions for the thermal atomic layer deposition of Mo on itself. The slab was cut from the crystal at rev-vdW-DF2's lattice (a = 3.149 Å), and is 6.7 Å thick, with its lowest 50% of atoms held. In rev-vdW-DF2's tests of this slab with Cl, CO and an adatom, a finer k-mesh than the energies' moved an energy of adsorption by up to 0.03 eV (1.5%), a wider cell (where the site was the same) by 0.02 eV (0.8%), and more held layers by 0.02 eV (0.9%), where the percentages are of those energies' mean size. ", "method": "Plane-wave PAW DFT in our DFT code. rev-vdW-DF2 made the structures and vibrations, from starts that learned potentials proposed, and r²SCAN+rVV10, optB88-vdW and RPBE are single points on those structures. optB88-vdW is close kin to rev-vdW-DF2, so their agreement shows little. RPBE has no dispersion, so it binds large fragments too weakly, to the slab and to each other. A star marks what is adsorbed. Energies are electronic, with no zero-point energy unless they say so. PET-MAD ran with D3 dispersion. The slab is Mo64, with its lowest 32 atoms held, in a cell of 1.12 nm² by 25 Å, with a dipole correction. Its k-mesh is 2×2 shifted for structures and 3×3 for energies, which are extrapolated from a Gaussian smearing of 0.2 eV. Each energy had a search for lower electronic states. rev-vdW-DF2's also tested for a magnet, and the other methods have spin only where it found one. In a bond or a structure the slab's atoms are marked (s) and the layer's (l), and z is from the slab's highest atom under the layer alone. Atoms count as bonded within 1.22 times the sum of their covalent radii plus 0.1 Å, and hollows of different stacking aren't told apart. Wavenumbers are with the slab held still, so by the reduced mass the stretch of a bond to one of its atoms is too low, by up to about half where that atom is much the lighter. The layer is held still too, so the stretch of a heavy atom's bond to one of its light atoms can be several times too low. The layer serves as the surface. Its atoms stay near their places in the lowest arrangement found in which all touch the slab, and none of the slab's moves by over about 1.8 Å. Each energy is taken against that layer alone. Whatever the equation names is added to the whole layer. Whether such a layer would form, or last at a process's temperature, isn't tested here.", "the_layer_alone_in_rev-vdW-DF2": {"copies_by_their_bonds": {"Al to 3 Mo": 16}, "contacts_of_bonding_length_between_copies": {"Al–Al": 48}}, "known_errors": ["Against 9 binding energies of H, O and small molecules on Ru, Rh and Ir, derived from measurements, the mean absolute error was 0.33 eV (29% of the mean size) in rev-vdW-DF2, 0.49 (43%) in r²SCAN+rVV10, 0.33 (29%) in optB88-vdW and 0.29 (25%) in RPBE. In rev-vdW-DF2, all of them were too strong. RPBE's error is mostly that of NH₃ and two alkanes, which it binds too weakly or not at all. In rev-vdW-DF2, 7 differences between them of over 0.2 eV (0.61 on average) were 25% off, and 100% had the right sign. So rev-vdW-DF2 missed our pass mark (0.2 eV and 25%, with differences under 50% off and 85% right in sign). Trends between faces are barely tested. No measured case had a halogen, a precursor or a large ligand, or was on Mo or a compound.", "In all 26 whole reactions that were checked against tabulated enthalpies (of metal halides, carbonyls and RuO₄), all four methods put the way from the gaseous precursor to the film too far uphill, by a mean 1.6 to 1.9 eV a molecule (47% to 57% of the mean size). Their spread doesn't show this error, and how it's shared among the steps is unknown.", "That check is of clean faces. Among spectators only two values were checked, water's binding among O on Ru and CO's barrier to burning among O on Rh (with 0.44 of a layer, against the measured 0.5), and the mean absolute error was 0.18 eV (20% of the mean size) in rev-vdW-DF2, 0.33 (37%) in r²SCAN+rVV10, 0.18 (21%) in optB88-vdW and 0.27 (30%) in RPBE. These are too few for a pass.", "A lower arrangement may exist. A fragment that is no step's reactant has seldom had such a start.", "Of 161 random states and tops on covered faces, a search twice as long from another seed found one lower by over 0.1 eV for 29 (18%), by 1.12 eV at most, and only a higher one for 25. It found one for 1 of the 2 that had none.", "In 14 random cases with no spin in the narrower cells, VASP's r²SCAN+rVV10 gave the saddles' heights over their two ends within 0.008 eV of this program's on average (1.0% of their mean size), and 0.04 eV at worst."], "search": "The learned potential PET-MAD relaxed 112 starts, and then 96 changes to the lowest. The starts brought the free molecule down onto the layer, and as that could bond its centre to the surface, 72 more were docked. Another learned potential relaxed the lowest again, with more starts. DFT relaxed 5 of the proposed structures.", "reaction": "MoCl4(g) → MoCl4*", "its_energy_eV": {"covered": {"rev-vdW-DF2": -3.6, "r²SCAN+rVV10": -3.78, "optB88-vdW": -3.55, "RPBE": -1.97, "range": "1.81 eV, 56% of their mean size (0.23 eV without RPBE)", "signs": "agree"}, "clean": {"rev-vdW-DF2": -5.74, "r²SCAN+rVV10": -5.91, "optB88-vdW": -5.64, "RPBE": -3.59}}, "rise_from_the_clean_face_eV": {"rev-vdW-DF2": 2.14, "r²SCAN+rVV10": 2.14, "optB88-vdW": 2.09, "RPBE": 1.63, "range": "0.51 eV, 26% of their mean size (0.05 eV without RPBE)", "signs": "agree"}, "in_rev-vdW-DF2": {"bonded": "Mo to 4 Al; Cl to 1 Al (×4)", "bonded_on_the_clean_face": "Mo to 4 Mo; Cl to 1 Mo (×2); Cl to 3 Mo (×2)", "bonds_to_the_slab_Å": {"Mo1–Al(l)": [2.62, 2.62, 2.76, 2.78], "Cl2–Al(l)": [2.57], "Cl3–Al(l)": [2.32], "Cl4–Al(l)": [2.34], "Cl5–Al(l)": [2.57]}, "own_bonds_Å": {"Mo1–Cl2": 2.41, "Mo1–Cl3": 2.48, "Mo1–Cl4": 2.48, "Mo1–Cl5": 2.41}, "bader_charge_e": -3.04, "bader_charges_e": {"Mo1": -0.27, "Cl2": -0.66, "Cl3": -0.73, "Cl4": -0.72, "Cl5": -0.66}, "work_function_eV": {"the_layer_alone": 4.59, "with_it": 4.87}, "moment_of_the_cell_μB": 0.66, "structure_Å": "Mo1 0.00 0.00 4.17; Cl2 -1.32 -1.94 4.72; Cl3 -2.00 1.42 4.56; Cl4 2.00 -1.41 4.57; Cl5 1.39 1.89 4.72; Al(l) 1.04 1.41 2.22; Al(l) 1.65 -1.17 2.27; Al(l) -1.64 1.16 2.28; Al(l) -0.98 -1.45 2.22"}, "doubts": ["Some of these results are doubtful; see the notes after them."], "notes_on_the_results": {"doubts": ["On PET-MAD 29 of 112 starts of MoCl4* broke up, so it may split as it lands. Its state is only the lowest that stayed whole.", "In rev-vdW-DF2 4 of 5 starts of MoCl4* on the clean face didn't stay as they were. The lowest of those became MoCl2* + 2 Cl*, 0.98 eV below the given state, which may be short-lived.", "On PET-MAD 63 of 64 starts of MoCl4* on the clean face broke up, so it may split as it lands. Its state is only the lowest that stayed whole."]}, "run_times": ["a search for a fragment's layers with the learned potential PET-MAD (82 atoms): 610 s on 16 vCPUs (AMD EPYC).", "anneals by molecular dynamics, and relaxations with a learned potential, and not DFT (80 atoms): 119 s on one shared H100.", "relaxations with a learned potential, and not DFT, 2 runs (80 to 85 atoms): 1 to 35 s each on one shared H100.", "rev-vdW-DF2 relaxation of a slab in our DFT code, 8 runs (80 to 85 atoms): 33 to 730 s each on 16 vCPUs (AMD EPYC, Intel Xeon).", "rev-vdW-DF2 single point on a slab in our DFT code, with a search for lower electronic states, 4 runs (80 to 85 atoms): 21 to 318 s each on 16 vCPUs (AMD EPYC).", "a search for a fragment's poses with the learned potential PET-MAD (85 atoms): 945 s on 16 vCPUs (Intel Xeon).", "r²SCAN+rVV10 single point on a slab in our DFT code, with a search for lower electronic states, 2 runs (80 to 85 atoms): 193 to 442 s each on 16 vCPUs (AMD EPYC).", "optB88-vdW single point on a slab in our DFT code, with a search for lower electronic states, 2 runs (80 to 85 atoms): 53 to 351 s each on 16 vCPUs (AMD EPYC, Intel Xeon).", "RPBE single point on a slab in our DFT code, with a search for lower electronic states, 2 runs (80 to 85 atoms): 50 to 240 s each on 16 vCPUs (AMD EPYC).", "rev-vdW-DF2 force constants of an adsorbate by finite differences in our DFT code (85 atoms): 1,380 s on 16 vCPUs (Intel Xeon)."]}